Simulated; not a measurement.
{"series": "Crystals in Pm-3m with 3 In and 1 X in the primitive cell: Hall coefficients", "what_changes": "the element X, and at times its site or the structure's type", "about": "These values are gathered from the members' own records, and the series may have further members that aren't given here. A pair of members is compared in the methods that have both. The methods disagree on it if two put it in opposite orders, each by more than any stated margin, and it's otherwise too close to tell if one is within that margin. Signs are counted likewise. A percentage is null where the mean size is within the margin. Agreement between methods doesn't show that they're right.", "quantities": [{"quantity": "the mean weak-field Hall coefficient at 295 K, for equal mean free paths, in 1e-10 m³/C", "methods_and_checks": ["Plane-wave PAW DFT, on perfect crystals at zero pressure, some of which may really be disordered, or stable only at another pressure or temperature. The main method is r²SCAN. Every method takes the main one's 0 K lattice. The transport is semiclassical, and the scattering isn't calculated: all states are assumed to have equal paths. The mean is a third of the Hall tensor's trace, and is negative for electrons. Our Hall coefficients missed their lab check, which was fixed beforehand for equal paths. In 15 nonmagnetic compounds at room temperature, two of them silicides and none an aluminide, the main method's differed from the measured ones by a median 59%, with one sign wrong, and 5 of 14 elements' signs were wrong too. For equal times the compounds' differed by 57%, with no sign wrong. With the phonons' own scattering they differed by 39%, with no sign wrong, in the 14 that gave a value. Most of the measurements are of films or were read off figures, and three doubtful ones were left out. Other studies of three of our worst misses, which we looked for only afterwards, differ from those used by up to tenfold and lie nearer to ours, so these figures may overstate our errors up to twofold."], "members": [{"member": "MgIn3 (Pm-3m)", "note": "The mean Hall coefficient's sign depends on the scattering: r²SCAN's for equal paths is the opposite of that for equal times and the phonons' own scattering in RPBE, and so may be wrong. In r²SCAN its bands' parts of the mean Hall coefficient for equal paths nearly cancel, so unequal scattering could change even its sign.", "r²SCAN": 0.151, "PBEsol": 0.307, "LAK": 0.466, "HSE06": 0.354, "r²SCAN with spin–orbit coupling": 0.158}, {"member": "ScIn3 (Pm-3m)", "r²SCAN": -1.64, "PBEsol": -1.02, "LAK": -2.67, "HSE06": -1.72, "r²SCAN with spin–orbit coupling": -1.53}, {"member": "YIn3 (Pm-3m)", "r²SCAN": -0.925, "PBEsol": -0.296, "LAK": -1.61, "HSE06": -0.921, "r²SCAN with spin–orbit coupling": -0.807}, {"member": "LaIn3 (Pm-3m)", "note": "The mean Hall coefficient's sign depends on the scattering: r²SCAN's for equal paths is the opposite of that for equal times and the phonons' own scattering in r²SCAN, PBEsol and RPBE, and so may be wrong. In r²SCAN its bands' parts of the mean Hall coefficient for equal paths nearly cancel, so unequal scattering could change even its sign. In r²SCAN, LAK, HSE06 and r²SCAN with spin–orbit coupling the Hall tensor's terms change sharply with energy, which our row of energies may not resolve, so at 295 K it may be 10% off or more.", "r²SCAN": 0.249, "PBEsol": 0.968, "LAK": -0.642, "HSE06": 0.059, "r²SCAN with spin–orbit coupling": 0.503}], "agreement": {"margin": 0.05, "all methods": {"on_each_member's_sign": {"agree": 3, "disagree": 1}, "on_each_pair's_order": {"agree": 5, "disagree": 1}}, "PBEsol against r²SCAN": {"on_each_member's_sign": {"agree": 4, "disagree": 0}, "on_each_pair's_order": {"agree": 6, "disagree": 0}, "mean_difference": 0.531, "mean_absolute_difference_as_percent_of_the_mean_size": 71.6, "mean_absolute_difference_in_changes_between_members_as_percent_of_their_mean_size": 25.2}, "LAK against r²SCAN": {"on_each_member's_sign": {"agree": 3, "disagree": 1}, "on_each_pair's_order": {"agree": 5, "disagree": 1}, "mean_difference": -0.573, "mean_absolute_difference_as_percent_of_the_mean_size": 98.5, "mean_absolute_difference_in_changes_between_members_as_percent_of_their_mean_size": 62.9}, "HSE06 against r²SCAN": {"on_each_member's_sign": {"agree": 4, "disagree": 0}, "on_each_pair's_order": {"agree": 5, "disagree": 1}, "mean_difference": -0.0158, "mean_absolute_difference_as_percent_of_the_mean_size": 16.1, "mean_absolute_difference_in_changes_between_members_as_percent_of_their_mean_size": 18.7}, "r²SCAN with spin–orbit coupling against r²SCAN": {"on_each_member's_sign": {"agree": 4, "disagree": 0}, "on_each_pair's_order": {"agree": 6, "disagree": 0}, "mean_difference": 0.122, "mean_absolute_difference_as_percent_of_the_mean_size": 16.5, "mean_absolute_difference_in_changes_between_members_as_percent_of_their_mean_size": 11.1}}}, {"quantity": "the mean weak-field Hall coefficient at 295 K, for equal relaxation times, in 1e-10 m³/C", "methods_and_checks": ["Plane-wave PAW DFT, on perfect crystals at zero pressure, some of which may really be disordered, or stable only at another pressure or temperature. The main method is r²SCAN. Every method takes the main one's 0 K lattice. The transport is semiclassical, and the scattering isn't calculated: all states are assumed to have equal times. The mean is a third of the Hall tensor's trace, and is negative for electrons. Our Hall coefficients missed their lab check, which was fixed beforehand for equal paths. In 15 nonmagnetic compounds at room temperature, two of them silicides and none an aluminide, the main method's differed from the measured ones by a median 59%, with one sign wrong, and 5 of 14 elements' signs were wrong too. For equal times the compounds' differed by 57%, with no sign wrong. With the phonons' own scattering they differed by 39%, with no sign wrong, in the 14 that gave a value. Most of the measurements are of films or were read off figures, and three doubtful ones were left out. Other studies of three of our worst misses, which we looked for only afterwards, differ from those used by up to tenfold and lie nearer to ours, so these figures may overstate our errors up to twofold."], "members": [{"member": "MgIn3 (Pm-3m)", "note": "The mean Hall coefficient's sign depends on the scattering: r²SCAN's for equal paths is the opposite of that for equal times and the phonons' own scattering in RPBE, and so may be wrong. In r²SCAN its bands' parts of the mean Hall coefficient for equal paths nearly cancel, so unequal scattering could change even its sign.", "r²SCAN": -0.204, "PBEsol": -0.132, "LAK": -0.046, "HSE06": -0.107, "r²SCAN with spin–orbit coupling": -0.226}, {"member": "ScIn3 (Pm-3m)", "r²SCAN": -4.0, "PBEsol": -3.73, "LAK": -4.45, "HSE06": -3.93, "r²SCAN with spin–orbit coupling": -4.06}, {"member": "YIn3 (Pm-3m)", "r²SCAN": -3.52, "PBEsol": -3.31, "LAK": -3.81, "HSE06": -3.5, "r²SCAN with spin–orbit coupling": -3.6}, {"member": "LaIn3 (Pm-3m)", "note": "The mean Hall coefficient's sign depends on the scattering: r²SCAN's for equal paths is the opposite of that for equal times and the phonons' own scattering in r²SCAN, PBEsol and RPBE, and so may be wrong. In r²SCAN its bands' parts of the mean Hall coefficient for equal paths nearly cancel, so unequal scattering could change even its sign. In r²SCAN, LAK, HSE06 and r²SCAN with spin–orbit coupling the Hall tensor's terms change sharply with energy, which our row of energies may not resolve, so at 295 K it may be 10% off or more.", "r²SCAN": -3.26, "PBEsol": -3.03, "LAK": -3.48, "HSE06": -3.29, "r²SCAN with spin–orbit coupling": -3.41}], "agreement": {"margin": 0.05, "all methods": {"on_each_member's_sign": {"agree": 3, "disagree": 0, "too_close_to_tell": 1}, "on_each_pair's_order": {"agree": 6, "disagree": 0}}, "PBEsol against r²SCAN": {"on_each_member's_sign": {"agree": 4, "disagree": 0}, "on_each_pair's_order": {"agree": 6, "disagree": 0}, "mean_difference": 0.195, "mean_absolute_difference_as_percent_of_the_mean_size": 7.1, "mean_absolute_difference_in_changes_between_members_as_percent_of_their_mean_size": 5.3}, "LAK against r²SCAN": {"on_each_member's_sign": {"agree": 3, "disagree": 0, "too_close_to_tell": 1}, "on_each_pair's_order": {"agree": 6, "disagree": 0}, "mean_difference": -0.201, "mean_absolute_difference_as_percent_of_the_mean_size": 10.2, "mean_absolute_difference_in_changes_between_members_as_percent_of_their_mean_size": 16.3}, "HSE06 against r²SCAN": {"on_each_member's_sign": {"agree": 4, "disagree": 0}, "on_each_pair's_order": {"agree": 6, "disagree": 0}, "mean_difference": 0.0392, "mean_absolute_difference_as_percent_of_the_mean_size": 2.0, "mean_absolute_difference_in_changes_between_members_as_percent_of_their_mean_size": 3.7}, "r²SCAN with spin–orbit coupling against r²SCAN": {"on_each_member's_sign": {"agree": 4, "disagree": 0}, "on_each_pair's_order": {"agree": 6, "disagree": 0}, "mean_difference": -0.078, "mean_absolute_difference_as_percent_of_the_mean_size": 2.8, "mean_absolute_difference_in_changes_between_members_as_percent_of_their_mean_size": 3.5}}}, {"quantity": "the mean weak-field Hall coefficient at 295 K, for the phonons' own scattering, in 1e-10 m³/C", "methods_and_checks": ["Plane-wave PAW DFT, on perfect crystals at zero pressure, some of which may really be disordered, or stable only at another pressure or temperature. The main method is r²SCAN. The linearised Boltzmann equation was solved at 295 K, at each functional's own 0 K lattice and without spin–orbit coupling, with harmonic phonons and their couplings from density-functional perturbation theory. It leaves out thermal expansion, anharmonicity, defects and all other scattering. The mean is a third of the Hall tensor's trace, and is negative for electrons. Our Hall coefficients missed their lab check, which was fixed beforehand for equal paths. In 15 nonmagnetic compounds at room temperature, two of them silicides and none an aluminide, the main method's differed from the measured ones by a median 59%, with one sign wrong, and 5 of 14 elements' signs were wrong too. For equal times the compounds' differed by 57%, with no sign wrong. With the phonons' own scattering they differed by 39%, with no sign wrong, in the 14 that gave a value. Most of the measurements are of films or were read off figures, and three doubtful ones were left out. Other studies of three of our worst misses, which we looked for only afterwards, differ from those used by up to tenfold and lie nearer to ours, so these figures may overstate our errors up to twofold."], "members": [{"member": "MgIn3 (Pm-3m)", "note": "In r²SCAN, PBEsol and RPBE the program puts the Hall tensor's numerical error at over 5%. With the phonons' scattering, the methods disagree on the mean Hall coefficient's sign.", "r²SCAN": 0.088, "PBEsol": 0.041, "RPBE": -0.099}, {"member": "ScIn3 (Pm-3m)", "r²SCAN": -3.79, "PBEsol": -3.53, "RPBE": -3.47}, {"member": "YIn3 (Pm-3m)", "r²SCAN": -3.39, "PBEsol": -3.16, "RPBE": -3.1}, {"member": "LaIn3 (Pm-3m)", "r²SCAN": -2.92, "PBEsol": -2.58, "RPBE": -2.65}], "agreement": {"margin": 0.05, "all methods": {"on_each_member's_sign": {"agree": 3, "disagree": 1}, "on_each_pair's_order": {"agree": 6, "disagree": 0}}, "PBEsol against r²SCAN": {"on_each_member's_sign": {"agree": 3, "disagree": 0, "too_close_to_tell": 1}, "on_each_pair's_order": {"agree": 6, "disagree": 0}, "mean_difference": 0.196, "mean_absolute_difference_as_percent_of_the_mean_size": 8.6, "mean_absolute_difference_in_changes_between_members_as_percent_of_their_mean_size": 9.8}, "RPBE against r²SCAN": {"on_each_member's_sign": {"agree": 3, "disagree": 1}, "on_each_pair's_order": {"agree": 6, "disagree": 0}, "mean_difference": 0.173, "mean_absolute_difference_as_percent_of_the_mean_size": 10.5, "mean_absolute_difference_in_changes_between_members_as_percent_of_their_mean_size": 12.7}}}, {"quantity": "the transverse magnetoresistance at 295 K, in 10 T and for a path of 10 nm, in %", "methods_and_checks": ["Plane-wave PAW DFT, on perfect crystals at zero pressure, some of which may really be disordered, or stable only at another pressure or temperature. The main method is r²SCAN. Every method takes the main one's 0 K lattice. The transport is semiclassical, and the scattering isn't calculated: all states are assumed to have equal paths. It's a mean over three axes at right angles, and has no lab check."], "members": [{"member": "MgIn3 (Pm-3m)", "r²SCAN": 1.7, "PBEsol": 1.9, "LAK": 1.6, "HSE06": 1.8, "r²SCAN with spin–orbit coupling": 1.5}, {"member": "ScIn3 (Pm-3m)", "r²SCAN": 1.6, "PBEsol": 1.7, "LAK": 1.7, "HSE06": 1.5, "r²SCAN with spin–orbit coupling": 1.5}, {"member": "YIn3 (Pm-3m)", "r²SCAN": 1.6, "PBEsol": 1.9, "LAK": 1.5, "HSE06": 1.6, "r²SCAN with spin–orbit coupling": 1.6}, {"member": "LaIn3 (Pm-3m)", "r²SCAN": 2.0, "PBEsol": 2.3, "LAK": 1.7, "HSE06": 2.0, "r²SCAN with spin–orbit coupling": 2.0}], "agreement": {"margin": 0.01, "all methods": {"on_each_member's_sign": {"agree": 4, "disagree": 0}, "on_each_pair's_order": {"agree": 2, "disagree": 3, "too_close_to_tell": 1}}, "PBEsol against r²SCAN": {"on_each_member's_sign": {"agree": 4, "disagree": 0}, "on_each_pair's_order": {"agree": 4, "disagree": 0, "too_close_to_tell": 2}, "mean_difference": 0.225, "mean_absolute_difference_as_percent_of_the_mean_size": 13.0, "mean_absolute_difference_in_changes_between_members_as_percent_of_their_mean_size": 53.8}, "LAK against r²SCAN": {"on_each_member's_sign": {"agree": 4, "disagree": 0}, "on_each_pair's_order": {"agree": 3, "disagree": 1, "too_close_to_tell": 2}, "mean_difference": -0.1, "mean_absolute_difference_as_percent_of_the_mean_size": 8.7, "mean_absolute_difference_in_changes_between_members_as_percent_of_their_mean_size": 92.3}, "HSE06 against r²SCAN": {"on_each_member's_sign": {"agree": 4, "disagree": 0}, "on_each_pair's_order": {"agree": 5, "disagree": 0, "too_close_to_tell": 1}, "mean_difference": 0.0, "mean_absolute_difference_as_percent_of_the_mean_size": 2.9, "mean_absolute_difference_in_changes_between_members_as_percent_of_their_mean_size": 46.2}, "r²SCAN with spin–orbit coupling against r²SCAN": {"on_each_member's_sign": {"agree": 4, "disagree": 0}, "on_each_pair's_order": {"agree": 3, "disagree": 1, "too_close_to_tell": 2}, "mean_difference": -0.075, "mean_absolute_difference_as_percent_of_the_mean_size": 4.3, "mean_absolute_difference_in_changes_between_members_as_percent_of_their_mean_size": 53.8}}}]}